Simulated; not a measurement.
{"formula": "Na2Ti3O7", "space_group": "P2_1/m", "property": "the electronic and static permittivities, Born charges and optical vibrations at Γ", "method": {"name": "the dielectric response, starting from the crystal as relaxed in revPBE", "program": "our DFT code", "run_in": "revPBE", "as_run": ["Our DFT code calculated the response to a field and the vibrations at Γ by perturbation theory in revPBE, for the relaxed crystal."], "by_quantity": ["birefringence: revPBE, of the electrons alone, at long wavelengths; in size", "refractive index: revPBE, of the electrons alone, at long wavelengths"], "in_general": "Perturbation theory gives the electronic permittivity and, except in most magnets, the Born charges. Where it can't take the ground state's functional, another stands in. Harmonic vibrations give the ions' part. Against measurements, r²SCAN's electronic permittivity was typically 5% off (HSE06's 2%), at worst 31% high or 66% low, and the top frequency 3%. Across 120 crystals, r²SCAN's static permittivity was typically 4% off below 20, and 21% above. Our DFT code gives the electrons' response and force constants. A repeat uses VASP. Our own scripts take slopes where runs give only forces or Berry phases, impose symmetry and sum rules, find the modes, and apply Gonze and Lee's formulas."}, "notes": ["Our DFT code calculated the response to a field and the vibrations at Γ by perturbation theory in revPBE, for the relaxed crystal."], "values": {"electronic_permittivity": 4.43, "static_permittivity": 38.5, "refractive_index": 2.106, "birefringence": 0.31, "lowest_optical_vibration_at_Γ_in_cm⁻¹": 60, "highest_vibration_at_Γ_without_the_longitudinal_shift_in_cm⁻¹": 856, "highest_vibration_at_Γ_with_the_longitudinal_shift_in_cm⁻¹": 895}, "structure": {"cell": {"a": 8.757, "b": 3.834, "c": 9.318, "beta": 101.7}, "sites": [["Na", "2e", 0.0029, 0.25, 0.1564], ["Na", "2e", 0.1805, 0.25, 0.5951], ["Ti", "2e", 0.5322, 0.25, 0.2783], ["Ti", "2e", 0.6465, 0.25, 0.9839], ["Ti", "2e", 0.7445, 0.25, 0.6719], ["O", "2e", 0.308, 0.25, 0.3193], ["O", "2e", 0.4155, 0.25, 0.0447], ["O", "2e", 0.5131, 0.25, 0.7524], ["O", "2e", 0.6513, 0.25, 0.4588], ["O", "2e", 0.7171, 0.25, 0.1848], ["O", "2e", 0.8209, 0.25, 0.9081], ["O", "2e", 0.9382, 0.25, 0.6542]], "relaxed_in": "revPBE", "starting_structure": "a measured one from the Crystallography Open Database"}, "notes_on_the_results": {"notes": ["Electronic permittivity ε∞, with the ions held: 4.79 along b, and from 3.62 to 4.90 in the plane of a and c, with a mean of 4.43. Well below the gap and above the vibrations, the mean gives a refractive index of 2.106, and the birefringence is 0.310.", "Born charges in e, as means over directions, with their range over an element's sites: Na +1.23, Ti +4.49 to +5.03, O −2.72 to −1.94.", "Static permittivity, with the ions free and the cell held: 29.9 along b, and from 10.8 to 74.9 in the plane of a and c, with a mean of 38.5. Of the 34.1 that the ions add to the mean, 10.2 comes from the vibration at 60 cm⁻¹ (kinetic energy 85% Na and 11% O), 4.81 from that at 159 cm⁻¹ (51% Na, 34% O and 15% Ti) and 3.55 from that at 192 cm⁻¹ (53% Na, 28% O and 19% Ti). The polar vibrations' mean frequency, weighted by what each adds and taken over inverse squares, is 97 cm⁻¹.", "Optical vibrations at Γ, without the longitudinal shift, run from 60 to 856 cm⁻¹, and number 69. The lowest one's kinetic energy is 85% Na and 11% O, and the highest one's 82% O and 18% Ti. With the field that a long polar wave brings, the highest frequency in any direction is 895 cm⁻¹."]}, "run_times": {"this_calculation": ["Our DFT code, revPBE DFPT Γ-point phonons, permittivity and Born charges with their ground state (24 atoms, 30 k-points, 96-point k-mesh for the field's response in a reduced basis): 4.9 min on 16 vCPUs (AMD EPYC)."]}}